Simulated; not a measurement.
{"material": "amorphous Zr₂₉Y₂₇Cu₂₂Ti₂₂", "nominal_atomic_percent": {"Cu": 22.0, "Ti": 22.0, "Y": 27.0, "Zr": 29.0}, "how_its_cells_were_made": "The learned potential PET-MAD-S 1.6 cooled 6 melts of about 100 atoms (starting temperature 1700 to 2000 K) at 13 to 16 K/ps, with its pressure corrected to DFT's, to 45% of their starting temperature, and then to 300 K in a few ps. VASP, in r²SCAN at one k-point, without spin, then relaxed each glass's atoms and volume at 0 K. So fast a quench leaves more disorder than a real glass has, and the composition may really crystallise or unmix.", "cell": "Number 2 of 6. One cell's values scatter about the glass's.", "atoms_in_the_cell": {"Cu": 22, "Ti": 22, "Y": 28, "Zr": 29}, "structure": {"method": "A learned potential's quench, relaxed in r²SCAN by VASP.", "cubic_cell_side_angstrom": 13.037, "positions_angstrom": {"Cu": [[3.08, 11.87, 10.59], [10.58, 0.49, 11.86], [9.44, 9.8, 6.13], [5.16, 3.21, 9.4], [8.62, 0.1, 3.03], [2.5, 1.97, 6.83], [5.5, 11.94, 6.05], [11.15, 1.23, 6.75], [11.07, 7.94, 5.33], [2.06, 6.74, 12.26], [3.97, 11.35, 12.8], [10.79, 12.11, 9.7], [9.77, 3.3, 7.61], [12.32, 12.18, 2.4], [0.52, 0.85, 7.76], [4.24, 8.23, 8.9], [3.86, 2.96, 11.45], [9.98, 12.53, 5.12], [10.71, 8.64, 1.27], [2.28, 9.9, 9.43], [3.34, 6.16, 4.63], [1.02, 9.34, 7.4]], "Ti": [[12.83, 9.92, 1.28], [12.7, 12.77, 13.02], [5.98, 6.52, 8.12], [5.74, 8.55, 3.84], [3.04, 8.3, 3.44], [8.09, 7.89, 4.65], [1.23, 10.49, 12.02], [4.84, 9.59, 1.61], [3.07, 1.12, 9.26], [11.09, 7.49, 10.19], [2.25, 8.73, 0.86], [8.27, 4.77, 4.55], [6.72, 0.91, 5.08], [11.85, 3.55, 3.59], [11.89, 8.22, 7.72], [4.14, 10.64, 4.34], [11.89, 4.26, 1.07], [12.62, 9.81, 9.68], [9.45, 4.05, 2.14], [11.49, 10.72, 11.85], [5.72, 6.44, 5.5], [12.78, 2.4, 12.23]], "Y": [[7.07, 3.61, 7.05], [1.83, 3.88, 3.85], [6.44, 9.34, 6.82], [2.29, 11.81, 1.96], [0.64, 6.48, 5.88], [4.23, 2.43, 1.29], [12.96, 0.59, 4.64], [7.74, 2.13, 9.95], [10.66, 10.25, 3.63], [4.51, 5.64, 10.85], [5.1, 3.75, 4.38], [8.44, 12.85, 7.41], [5.4, 11.09, 9.32], [5.94, 12.45, 2.03], [11.26, 1.93, 9.48], [11.8, 11.49, 7.11], [3.54, 4.61, 7.28], [0.83, 9.9, 4.57], [9.34, 9.71, 8.95], [1.39, 7.15, 9.46], [1.43, 3.51, 9.73], [3.57, 0.77, 4.52], [2.58, 11.77, 7.23], [8.49, 5.45, 10.13], [9.03, 6.82, 7.25], [0.37, 6.78, 2.32], [4.02, 6.12, 1.58], [5.39, 0.55, 11.57]], "Zr": [[11.72, 5.18, 8.54], [9.23, 8.94, 12.16], [6.6, 10.39, 12.46], [9.89, 3.44, 12.29], [10.8, 1.43, 1.8], [12.64, 7.97, 12.41], [1.81, 4.25, 0.03], [9.7, 6.21, 0.08], [9.52, 2.11, 4.88], [0.45, 12.63, 10.14], [6.44, 7.44, 13.02], [7.09, 5.97, 2.62], [7.31, 2.51, 2.62], [3.41, 8.47, 6.36], [0.07, 3.23, 6.65], [8.0, 9.08, 2.0], [7.62, 11.04, 4.43], [10.84, 4.93, 5.7], [10.21, 6.69, 3.11], [0.79, 1.87, 1.74], [9.42, 11.59, 0.88], [5.2, 1.07, 7.69], [6.83, 4.08, 12.87], [3.91, 8.95, 11.53], [12.4, 5.18, 11.47], [8.25, 1.16, 0.03], [6.77, 8.16, 10.25], [8.39, 12.06, 10.86], [2.18, 0.88, 12.25]]}}, "density": {"method": "The volume that VASP's r²SCAN gave after the learned potential's quench.", "known_error": "Against 31 measured amorphous metals it was 3% high on average, and its root-mean-square error in a change was 9%.", "g_per_cm3": 5.68}, "resistivity": {"method": "Calculated by the Kubo–Greenwood formula, in r²SCAN without spin, by our plane-wave PAW DFT code, at 500 eV on a shifted 3×3×3 mesh. The formula's delta function is broadened to a half-width of 0.1 eV at 1/e of its height. The conductivity is averaged over the axes. The structure is VASP's relaxed one, with no thermal motion, so the temperature enters only by the Fermi function. Spin–orbit coupling, localisation beyond the cell, and a real sample's impurities, voids and surfaces are left out.", "known_error": "It narrowly missed our bar on 93 measured amorphous metals with under 40% of Mn, Fe and Co. It was about 10% low on average, and the root-mean-square error of the logarithm was 26% (32% among films), against 53% for one constant. By a split made afterwards, the 71 that are based on transition metals give 21% against 28%, with 83% of clearly different pairs in the right order, where our bar is 85%. All ten that measure over 300 µΩ cm came out at 0.4 to 0.7 of that. Only one of the 93 held nitrogen, and none was a boride or phosphide of an early transition metal.", "at_300_k_microohm_cm": 186.0, "at_other_broadenings_microohm_cm": {"0.05 eV": 190.0, "0.2 eV": 184.0, "0.4 eV": 179.0}, "notes_on_the_results": {"cautions": ["Among the checked alloys that were calculated at 100 to 200 µΩ cm, one constant did as well as this method (22%), so a small difference from another such alloy may not be real."]}}, "density_of_states": {"method": "Our sums over the same levels, in r²SCAN without spin, by our plane-wave PAW DFT code, each broadened by exp(−x²/s²) with s = 0.15 eV, and counting both spins.", "known_error": "It wasn't checked against measurements. A measured Sommerfeld coefficient is larger than the bare one, by the electrons' coupling to vibrations and spins.", "at_the_fermi_level_per_ev_and_atom": 1.1}, "run_times": ["r²SCAN ground state and Kubo–Greenwood sums in our DFT code (101 atoms): 486 s on 16 vCPUs (AMD EPYC)."]}